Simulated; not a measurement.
{"formula": "ZrB12", "space_group": "Fm-3m", "property": "the elastic constants, and the bulk, shear and Young's moduli", "method": {"name": "small strains, starting from the crystal as relaxed in LDA", "program": "our DFT code", "run_in": "LDA", "as_run": ["Our DFT code strained the relaxed crystal, in LDA."], "in_general": "The cell is strained slightly along each independent direction, its atoms are relaxed, and the elastic constants are read from the stresses, in the ground state's own method and magnetic order. The moduli are Hill's means for a dense polycrystal at 0 K. They say how a perfect crystal gives at first, and nothing of when it yields or breaks. Our DFT code, VASP or ABINIT gives the forces and stresses, and our own scripts fit the constants to them. Outside our DFT code they also relax the atoms, and they correct VASP's stress for its cutoff."}, "notes": ["Our DFT code strained the relaxed crystal, in LDA."], "values": {"bulk_modulus_in_GPa": 251, "shear_modulus_in_GPa": 216, "Young's_modulus_in_GPa": 503}, "structure": {"cell": {"a": 7.309}, "sites": [["Zr", "4a", 0, 0, 0], ["B", "48i", 0.5, 0.1694, 0.1694]], "relaxed_in": "LDA", "starting_structure": "a measured one from the Crystallography Open Database"}, "notes_on_the_results": {"notes": ["Elastic constants in GPa (atoms relaxed under strains of about 2%): C₁₁ = 460, C₁₂ = 146, C₄₄ = 267.", "A polycrystal, by Hill's mean: bulk modulus 251 GPa, shear modulus 216 GPa, Young's modulus 503 GPa, Poisson's ratio 0.17."]}, "run_times": {"this_calculation": ["Our DFT code, LDA relaxation in a fixed cell for the elastic constants, 2 runs (13 atoms, 13×13×13 k-mesh, 5 steps): 9 to 10 s each on 16 vCPUs (AMD EPYC)."]}}